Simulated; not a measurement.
{"formula": "ReCl3", "space_group": "R-3m", "property": "relaxed structure and formation energy", "method": {"name": "r²SCAN+rVV10", "program": "our DFT code", "known_error": "On layered crystals in our tests, it missed measured formation enthalpies by 0.08 eV per atom and volumes by 1.9% on average. Its competing phases and elements may have used one too. Put on one zero, their energies agreed within 0.13 meV per atom in nine of ten, but about one magnetic run in fifty ended in another state."}, "notes": ["The values with spin–orbit coupling rest on a further run, with no atom moved. All the others leave it out. In our tests on six compounds, our DFT code and VASP differed by 0.01 eV per atom on average in the coupling's effect on the formation energy.", "The hull is built from a list of measured and predicted phases of these elements, in the same method. Most of those were relaxed by a learned potential and then loosely by DFT, which in a few left the potential's cell as it was.", "In our tests the cohesive energies of 22 transition metals missed by 0.4 eV per atom on average, and a compound carries its elements' errors in proportion.", "A label such as Cl1 counts that element's sites, in the structure's order.", "The formation energy is relative to hcp Re and Cl₂ molecules."], "caution": "Some of these results are doubtful; see the notes after them.", "structure": {"cell": {"a": 10.215, "c": 20.3}, "sites": [["Re", "18h", 0.0787, 0.9213, 0.2742], ["Cl", "18h", 0.1059, 0.8941, 0.1657], ["Cl", "18h", 0.1059, 0.8941, 0.3887], ["Cl", "18h", 0.1569, 0.8431, 0.7235]], "relaxed_in": "r²SCAN+rVV10", "before_relaxation": {"source": "a measured one from the Crystallography Open Database", "space_group": "R-3m", "cell": {"a": 10.33, "c": 20.36}, "sites": [["Re", "18h", 0.0803, 0.9197, 0.2738], ["Cl", "18h", 0.0957, 0.9043, 0.1622], ["Cl", "18h", 0.1041, 0.8959, 0.3898], ["Cl", "18h", 0.1585, 0.8415, 0.7213]]}}, "values": {"formation_energy_eV_per_atom": -0.916, "energy_above_hull_meV_per_atom": 0, "cohesive_energy_eV_per_atom": 3.9, "band_gap_eV": 1.01, "gap_is_direct": false, "least_direct_gap_eV": 1.04, "density_g_per_cm3": 4.77, "volume_Å3_per_atom": 25.48, "magnetic_order": "none", "formation_energy_with_spin_orbit_eV_per_atom": -0.9, "band_gap_with_spin_orbit_eV": 0.98, "least_direct_gap_with_spin_orbit_eV": 0.98, "dimensions_of_bonding": 2, "is_polar": false, "nearest_neighbours_Å": {"Re–Cl": 2.25}, "neighbours": {"Re": "5 Cl at 2.25 to 2.63 Å and 2 Re at 2.41 Å", "Cl1": "1 Re at 2.25 Å", "Cl2": "2 Re at 2.37 and 2.63 Å (103° apart)", "Cl3": "2 Re at 2.40 Å (60° apart)"}, "lowest_mixture_of_other_formulas": [{"formula": "ReCl4", "space_group": "P2/c", "share_of_atoms": 0.938, "formation_energy_eV_per_atom": -0.897, "structure_is_from": "the Materials Project"}, {"formula": "Re", "share_of_atoms": 0.062}], "energy_above_that_mixture_meV_per_atom": -75}, "measured": ["Measured at an unlisted temperature: a = 10.330 Å and c = 20.360 Å (Cotton and Mague, Inorganic Chemistry 3, 1402, 1964; COD 4343759). The relaxed volume is 2.5% smaller. In the measured cell, the relaxed fractional coordinates put every atom within 0.20 Å of its measured place.", "Measured: cohesive energy 3.65 eV per atom (heats of formation).", "Measured: density 4.81 g/cm³ (298 K).", "Measured: formation enthalpy -263.6 kJ/mol (hexagonal, 298 K).", "Measured: formation enthalpy -264 kJ/mol (298 K).", "Measured: volume 26.13 Å³/atom (diffraction)."], "notes_on_the_results": {"notes": ["DFT reaches this structure both by itself and after a learned potential has taken the relaxation's first steps. No distortion of lower symmetry was looked for, except any that an order of spins or orbitals brings, so the crystal may be unstable against one.", "Through its 5 Cl, Re shares an edge with 1 Re, and corners with 2 Re (Re–Cl–Re 60°).", "The strongest bonds, judged by their lengths, form layers, and the shortest contact between those is Cl–Cl at 3.51 Å.", "Another structure of this formula, one built by analogy with a form of ReI₃, in space group P2_1/m, lies 11 meV per atom above the crystal.", "No lower state came from starting with parallel or opposed spins.", "The band gap is indirect, from a point near k = (0.31, 0.34, 0.54) to the zone-boundary point k = (0, 0, 1.5). The least direct gap lies at a point near k = (0.25, 0.5, 0.4). Here k is in the reciprocal axes of the conventional cell.", "At its size, the gap in r²SCAN+rVV10 is typically 20 to 40% too narrow, by our tests, and can be under half the real one."]}, "run_times": {"relaxation_and_ground_state": ["Our DFT code, r²SCAN+rVV10 single point, 5 runs (24 atoms): from 5 s (16 k-points, light settings) to 53 s (16 k-points, spin-polarised, light settings) on 4 vCPUs, summing to 1.9 min.", "Our DFT code, r²SCAN+rVV10 relaxation, 2 runs (24 atoms, 3×3×3 k-mesh): 26 s (7 steps) and 32 s (8 steps) on 4 vCPUs (Intel Xeon 6975P-C).", "Our DFT code, r²SCAN+rVV10 relaxation (24 atoms, 80 k-points, 2 steps): 3 s on one H100 GPU.", "Our DFT code, r²SCAN+rVV10 single point with band energies, 3 runs (24 atoms, 3×3×3 k-mesh): from 6 s (bands at 15 k-points) to 17 s (bands at 26 k-points) on 16 vCPUs, summing to 37 s.", "Our DFT code, r²SCAN+rVV10+SOC single point with band energies (24 atoms, 16 k-points, bands at 9 k-points): 14 s on 16 vCPUs (AMD EPYC).", "Together these used 25 vCPU-minutes and 3 s of an H100."]}}